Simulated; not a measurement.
{"formula": "SrZr6O2F22", "space_group": "P6_3mc", "property": "electric field gradients and quadrupole couplings", "method": {"name": "r²SCAN", "program": "dft", "known_error": "In our tests on 74 crystals, 83 quadrupole couplings of various elements lay typically 10% from the measured ones, and within 25% four times in five, though small ones can be far off."}, "notes": ["The gradients are for atoms at rest. Vzz is the tensor's principal value of largest size. A coupling is the size of eQVzz/h, for the isotope's tabulated quadrupole moment Q (Stone, IAEA, INDC(NDS)-0833, 2021). A site's number counts its element's sites in the structure's order.", "The remaining notes are on the crystal's structure and ground state.", "The gap of a halide in r²SCAN is typically 25 to 35% too narrow, by our tests."], "values": {"sites": {"Sr": {"Vzz_1e21_V_per_m2": -0.25, "asymmetry": 0.0, "isotope": "87Sr", "quadrupole_coupling_size_MHz": 1.83, "highest_NQR_line_MHz": 0.306}, "Zr1": {"Vzz_1e21_V_per_m2": -4.38, "asymmetry": 0.04, "isotope": "91Zr", "quadrupole_coupling_size_MHz": 18.6, "highest_NQR_line_MHz": 5.59}, "Zr2": {"Vzz_1e21_V_per_m2": -6.54, "asymmetry": 0.07, "isotope": "91Zr", "quadrupole_coupling_size_MHz": 27.8, "highest_NQR_line_MHz": 8.33}, "O1": {"Vzz_1e21_V_per_m2": -1.85, "asymmetry": 0.0, "Vzz_axis": "along c", "isotope": "17O", "quadrupole_coupling_size_MHz": 1.15, "highest_NQR_line_MHz": 0.344}, "O2": {"Vzz_1e21_V_per_m2": -0.34, "asymmetry": 0.0, "Vzz_axis": "along c", "isotope": "17O", "quadrupole_coupling_size_MHz": 0.208, "highest_NQR_line_MHz": 0.063}, "F1": {"Vzz_1e21_V_per_m2": -2.66, "asymmetry": 0.0}, "F2": {"Vzz_1e21_V_per_m2": 8.65, "asymmetry": 0.58}, "F3": {"Vzz_1e21_V_per_m2": 7.65, "asymmetry": 0.39}, "F4": {"Vzz_1e21_V_per_m2": 10.0, "asymmetry": 0.3}, "F5": {"Vzz_1e21_V_per_m2": -7.15, "asymmetry": 0.11}, "F6": {"Vzz_1e21_V_per_m2": -6.57, "asymmetry": 0.37}, "F7": {"Vzz_1e21_V_per_m2": 10.5, "asymmetry": 0.12}}}, "structure": {"cell": {"a": 7.51, "c": 15.03}, "sites": [["Sr", "2b", "1/3", "2/3", 0.0069], ["Zr", "6c", 0.1731, 0.8269, 0.3751], ["Zr", "6c", 0.1791, 0.8209, 0.652], ["O", "2b", "1/3", "2/3", 0.3535], ["O", "2b", "1/3", "2/3", 0.6772], ["F", "2a", 0, 0, 0.3074], ["F", "6c", 0.1135, 0.8865, 0.118], ["F", "6c", 0.1244, 0.8756, 0.9275], ["F", "6c", 0.1971, 0.8029, 0.5148], ["F", "6c", 0.4918, 0.5082, 0.1143], ["F", "6c", 0.493, 0.507, 0.9114], ["F", "12d", 0.0019, 0.331, 0.7635]], "relaxed_in": "r²SCAN", "starting_structure": "a guess, made by putting other elements into another crystal's structure, and relaxing or resizing it with learned potentials"}, "ground_state": {"method": "r²SCAN", "program": "dft", "energy_above_hull_meV_per_atom": 0, "magnetic_order": "none"}, "notes_on_the_results": {"notes": ["By Löwdin's projections, O1's p orbital along the axis of Vzz holds 1.70 electrons, and the two across it 1.63 each on average; O2's p orbital along the axis of Vzz holds 1.67 electrons, and the two across it 1.64 each on average. These counts move charge from anions to cations, so they compare only between sites with like neighbours, and to about 0.03 electron. In our tests an imbalance of under 0.2 electron followed the gradient poorly."]}, "run_times": {"this_property": ["r²SCAN single point with electric field gradients (62 atoms, 75 k-points): 45 s on 16 vCPUs (Intel Xeon).", "r²SCAN single point (62 atoms, 75 k-points): 54 s on 16 vCPUs (Intel Xeon).", "Together these used 26 vCPU-minutes."]}}